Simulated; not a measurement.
{"formula": "Sc2WH6", "space_group": "Fm-3m", "property": "effective masses", "method": {"name": "r²SCAN without spin–orbit coupling or phonons, as the bare bands' conductivity masses, averaged over each edge's carriers at 300 K", "program": "The DFT code and BoltzTraP2 26.3.1", "known_error": "We have no test on bands as narrow as its holes', whose masses depend strongly on the functional, and whose real carriers often hop as small polarons, while in our tests the electrons' masses of 12 semiconductors were 8% off HSE06's."}, "notes": ["The distance to the next band is the least at one k-point, among the states within 0.1 eV of the edge.", "Spin–orbit coupling on its heavy atoms can change the masses markedly."], "caution": "Some of these results are doubtful; see the notes after them.", "structure": {"cell": {"a": 6.796}, "sites": [["Sc", "8c", 0.25, 0.25, 0.25], ["W", "4a", 0, 0, 0], ["H", "24e", 0.2648, 0, 0]], "relaxed_in": "r²SCAN", "starting_structure": "a calculated one from the Alexandria database"}, "values": {"electron_mass_mₑ": 0.66, "electron_density_of_states_mass_mₑ": 1.3, "effective_density_of_conduction_states_at_300_K_per_cm3": 3.8e+19, "conduction_bottom_at": "X", "distance_to_the_next_conduction_band_eV": 1.06, "hole_mass_mₑ": 3.6, "hole_density_of_states_mass_mₑ": 12, "effective_density_of_valence_states_at_300_K_per_cm3": 1e+21, "valence_top_at": "W", "distance_to_the_next_valence_band_eV": 0.0}, "ground_state": {"method": "r²SCAN", "program": "dft", "energy_above_hull_meV_per_atom": 78, "magnetic_order": "none"}, "notes_on_the_results": {"notes": ["With spin–orbit coupling the valence top is at X, so the holes' masses may differ from these.", "The remaining notes are on the crystal's structure and ground state.", "At its size, the gap in r²SCAN is typically 20 to 40% too narrow, by our tests, and can be under half the real one."]}, "run_times": {"this_property": ["r²SCAN single point with band energies, 5 runs (9 atoms, 5×5×5 k-mesh): from 6 s (bands at 35 k-points) to 10 s (bands at 320 k-points) on 4 vCPUs (Intel Xeon), summing to 42 s.", "BoltzTraP2, band interpolation and Boltzmann transport (9 atoms, 4 bands, 277 irreducible k-points): 8 s on 4 vCPUs (Intel Xeon).", "Together these used 3.3 vCPU-minutes."]}}